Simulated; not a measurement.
{"formula": "Ba3NpS6", "space_group": "R-3c", "property": "electric field gradients and quadrupole couplings", "method": {"name": "r²SCAN+rVV10", "program": "dft", "known_error": "In our tests on 74 crystals, none a known magnet or with a U, 83 quadrupole couplings lay typically 10% from the measured ones, but small ones can be far off, and in four salts with nearly degenerate d orbitals Fe's Mössbauer splittings were mostly 1.6 to 3 times too large."}, "notes": ["The gradients are for atoms at rest. Vzz is the tensor's principal value of largest size. A coupling is the size of eQVzz/h, for the isotope's tabulated quadrupole moment Q (Stone, IAEA, INDC(NDS)-0833, 2021).", "Spin–orbit coupling is left out, which can move the gradients at and beside Np. In our tests it moved some heavy elements' by next to nothing, and Bi's in Bi₂Se₃ by over half.", "The gradients are those of the magnetic state, whose order, uneven filling of the orbitals or slight distortion can give a site a gradient or an asymmetry that the structure's symmetry forbids. Where it makes a site's atoms differ, the largest is given. An NQR line leaves out the hyperfine field of that order, which would split it.", "The remaining notes are on the crystal's structure and ground state.", "A partly filled 5f shell has several states in r²SCAN, and a calculation can end in one that is up to 0.1 eV per atom above the lowest, with another gap and another ranking of the magnetic orders.", "The ground state's moments on neptunium are the spins alone, without the orbital moments that spin–orbit coupling brings. The real moments on neptunium, and their order, may be quite different, or they may vanish.", "r²SCAN puts the filled 5f levels of neptunium too high and the empty ones too low, so the real gap may be much wider than r²SCAN's.", "With spin–orbit coupling a gap in r²SCAN+rVV10 is usually too narrow, so it needn't be nearer the real one than the gap without.", "r²SCAN+rVV10 can choose the wrong magnetic order, or give one to a crystal that really has none."], "caution": "Some of these results are doubtful; see the notes after them.", "structure": {"cell": {"a": 11.982, "c": 14.624}, "sites": [["Ba", "18e", 0.365, 0, 0.25], ["Np", "6b", 0, 0, 0], ["S", "36f", 0.0237, 0.1844, 0.4002]], "relaxed_in": "r²SCAN+rVV10", "starting_structure": "a calculated one from the Alexandria database"}, "values": {"sites": {"Ba": {"Vzz_1e21_V_per_m2": -8.24, "asymmetry": 0.24, "isotope": "137Ba", "quadrupole_coupling_size_MHz": 47.0, "highest_NQR_line_MHz": 23.7}, "Np": {"Vzz_1e21_V_per_m2": null}, "S": {"Vzz_1e21_V_per_m2": 1.7, "asymmetry": 0.98, "isotope": "33S", "quadrupole_coupling_size_MHz": 2.85, "highest_NQR_line_MHz": 1.64}}}, "ground_state": {"method": "r²SCAN+rVV10", "program": "dft", "energy_above_hull_meV_per_atom": 83, "magnetic_order": "antiferromagnetic"}, "notes_on_the_results": {"notes": ["In 10²¹ V/m², Vzz comes out as +0.02 (asymmetry 0.00) at Np. That isn't given as a value, since the f shell may be partly filled, and this calculation can't be relied on for which of its orbitals are filled.", "By Löwdin's projections, S's p orbital along the axis of Vzz holds 1.44 electrons, and the two across it 1.56 each on average. These counts move charge from anions to cations, so they compare only between sites with like neighbours, and to about 0.03 electron. In our tests an imbalance of under 0.2 electron followed the gradient poorly.", "Where the asymmetry is near 1, Vzz's sign and axis say little."]}, "run_times": {"this_property": ["r²SCAN+rVV10 single point with electric field gradients (20 atoms, 80 k-points, spin-polarised): 43 s on 16 vCPUs (Intel Xeon).", "r²SCAN+rVV10 single point (20 atoms, 80 k-points, spin-polarised): 67 s on 16 vCPUs (Intel Xeon).", "Together these used 29 vCPU-minutes."]}}